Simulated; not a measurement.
{"formula": "Li3Ni2SbO6", "space_group": "C2/m", "property": "altermagnetism and spin splitting", "method": {"name": "r²SCAN+U (U = 2.4 eV on Ni)", "program": "dft", "known_error": "Its classing of a given order agreed with a second analysis for all 137 antiferromagnets in our tests, so it is as sure as the calculated order and structure."}, "notes": ["These values belong to the calculated collinear order, which may well not be the real one, and another order would have others.", "The values leave out spin–orbit coupling.", "The remaining notes are on the crystal's structure and ground state.", "In our tests on oxides of divalent Mn or Ni, the gap in r²SCAN with a U was mostly too narrow, by up to 1.8 eV.", "r²SCAN+U can choose the wrong magnetic order, or give one to a crystal that really has none."], "caution": "The crystal's structure or ground state is in some doubt; see the notes after the results.", "structure": {"cell": {"a": 5.181, "b": 8.964, "c": 5.135, "beta": 109.74}, "sites": [["Li", "2a", 0, 0, 0], ["Li", "4g", 0, 0.3248, 0], ["Ni", "4h", 0, 0.1664, 0.5], ["Sb", "2d", 0, 0.5, 0.5], ["O", "4i", 0.2578, 0, 0.7287], ["O", "8j", 0.237, 0.3404, 0.7333]], "relaxed_in": "r²SCAN+U (U = 2.4 eV on Ni)", "starting_structure": "a measured one from the Crystallography Open Database"}, "values": {"is_altermagnet": false, "largest_spin_moment_within_a_sphere_μB": 1.69}, "measured": ["Measured: ordered moment 1.62 μB (for Ni, at a low temperature, by neutron diffraction, on a powder).", "Measured: ordered moment 1.62 μB (for Ni, low-temperature neutron powder diffraction)."], "ground_state": {"method": "r²SCAN+U", "program": "dft", "energy_above_hull_meV_per_atom": 0, "magnetic_order": "antiferromagnetic"}, "notes_on_the_results": {"notes": ["In the calculated order, spins are opposed in 1/3 of the Ni–Ni pairs at 2.99 Å. The real crystal's pattern can be another.", "It isn't an altermagnet, since a translation takes one spin's atoms to the other's, which makes the two spins' bands the same at every k-point. None of the orders that were searched is one.", "The remaining notes are on the crystal's structure and ground state.", "Learned potentials relaxed some other structures of this formula and put them higher, and DFT didn't calculate them, so one may still be lower."]}}